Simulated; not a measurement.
{"formula": "As2SeS2", "space_group": "P2_1/c", "property": "point defect", "of": {"defect": "N on S's site", "site": ["S", "4e", 0.3688, 0.6313, 0.3831]}, "method": {"name": "r²SCAN+rVV10 supercell at one k-point, searched from several starting structures in PBEsol, corrected for its size, and set against HSE06's band edges", "program": "VASP 6.6.1, with our DFT code for the band edges and the permittivity, and pydefect 0.10.1 for the correction", "known_error": "Twenty-four acceptors' levels were 0.26 eV from measured ones on average, and mostly too deep; formation energies were 0.5 eV off for Schottky and Frenkel pairs, nearly all in halides, and a like calculation of neutral oxygen vacancies was 0.8 eV off."}, "notes": ["Charges from +3 to −1 were calculated, in a supercell of 60 atoms whose images lie 9.5 Å apart. There, at one mean-value k-point, away from Γ, VASP relaxed 17 defect structures with PBEsol, and then, with r²SCAN+rVV10, the best at each charge that the defect held. A relaxation stops, often at its first step in the second functional, once it is predicted to gain under 4 meV more in the first or 8 meV in the second, and that gain is counted. One that runs out of steps may have up to 50 meV left. The size correction (after Kumagai and Oba) uses a static permittivity of 7.8 to 15.4 by axis. Of two sites it is on the one that is lowest at a charge of −1, by 0.02 eV in PBEsol. Its other charges were started only there, and on another site its levels may differ.", "N₂ is taken as no richer than at 1000 K and 1 bar, and all else is at 0 K.", "The remaining notes are on the crystal's structure and ground state.", "The gap in r²SCAN+rVV10 is typically 20 to 30% too narrow, by our tests."], "caution": "Some of these results are doubtful; see the notes after them.", "values": {"host_band_gap_eV": 1.79, "stable_charges": [2, 0, -1], "further_charges_may_be_stable": true, "transition_levels": [{"charges": "+2/0", "above_valence_band_eV": 0.05, "below_conduction_band_eV": 1.74}, {"charges": "0/-1", "above_valence_band_eV": 0.59, "below_conduction_band_eV": 1.2}], "formation_energy_with_fermi_level_at_valence_band_top_eV": {"+3": 3.15, "+2": 2.9, "+1": 3.04, "0": 3.0, "-1": 3.59}, "formation_energy_with_fermi_level_in_mid_gap_eV": 2.7, "growth_for_these_energies": {"favours_the_defect": "most", "chemical_potentials_from_elements_at_0_K_eV": {"N": -1.03, "S": -0.21}, "in_equilibrium_with": ["the phases into which the crystal would decompose, in its place", "N₂ gas at 1000 K and 1 bar", "solid As₂S₃ from the Materials Project", "solid As₄S₄ from the Materials Project"]}, "unpaired_electrons": {"+2": 1, "0": 1, "-1": 0}}, "structure": {"cell": {"a": 4.483, "b": 9.459, "c": 11.922, "beta": 107.48}, "sites": [["As", "4e", 0.053, 0.1288, 0.2786], ["As", "4e", 0.288, 0.673, 0.9832], ["Se", "4e", 0.1803, 0.0825, 0.6633], ["S", "4e", 0.0603, 0.7044, 0.5987], ["S", "4e", 0.3688, 0.6313, 0.3831]], "relaxed_in": "r²SCAN+rVV10", "starting_structure": "a calculated one from the Materials Project"}, "ground_state": {"method": "r²SCAN+rVV10", "program": "our DFT code", "energy_above_hull_meV_per_atom": 20, "magnetic_order": "none"}, "notes_on_the_results": {"notes": ["Aligned by the mean electrostatic potential, HSE06's valence-band top lies 0.31 eV below r²SCAN+rVV10's, and its conduction-band bottom 0.25 eV above r²SCAN+rVV10's, whose gap is 1.23 eV with the supercell's settings. Unless it is said below, a deep level stays put while those edges move, so its depth changes by that edge's shift.", "The level (+2/0) takes more than one electron at once, but there the charge +1 lies 0.09 eV higher, so near that a negative U isn't shown.", "At a charge of −1, it has 2 As at 1.78 Å, where S had 2 As at 2.26 to 2.29 Å, and lies 0.4 Å off the site. At a charge of 0, with one unpaired electron and 41% of the atoms' spin on one N, it has 2 As at 1.79 Å, where S had 2 As at 2.26 to 2.29 Å, and lies 0.5 Å off the site. At a charge of +2, with one unpaired electron and 66% of the atoms' spin on one S and one N, it has 1 S at 1.68 Å and 2 As at 1.93 to 1.98 Å, where S had 2 As at 2.26 to 2.29 Å, and lies 0.6 Å off the site, and one S atom has moved 1.7 Å towards the defect's site.", "At a charge of +3 it or the atoms near it can rearrange, but the best such structure that was found misses being stable by 0.25 eV where it comes nearest: it has 1 S at 1.65 Å and 2 As at 1.90 to 1.98 Å, where S had 2 As at 2.26 to 2.29 Å, and lies 0.8 Å off the site, and one S atom has moved 1.8 Å towards the defect's site, and two S have formed a bond of 2.33 Å.", "These energies put the crystal 12 meV per atom above its competing phases of other formulas, which is within the functional's error, so it is taken as level with them, which narrows the chemical potentials' range or fixes them.", "The following capture's numbers are only for information, and aren't settled, since its level may in truth be shallow. At a charge of 0 the defect can capture an electron from the conduction-band bottom, which frees 1.20 eV. The atoms then move, by 3.0 amu^½ Å in mass-weighted distance, and give 0.25 eV to phonons, so the emission peaks at 0.96 eV. Of that relaxation, 0.06 eV is the correction for the cell's size, mostly for the ions' polarisation beyond it. The motion and its forces are only those within the cell. By the forces that set off that motion, the phonons' mean energy is 29 meV, and so the Huang–Rhys factor is 8.4. That makes the band 0.20 eV wide at half its height in the cold, and 0.28 eV at 300 K. The two states' parabolas cross 0.93 eV up, which is the classical barrier to capture without light. Any error in HSE06's gap passes into these energies.", "That near the valence-band top, and at so high a charge, (+2/0) may not lie in the gap at all, given the error of the correction for the cell's size.", "The level (+2/0) lies inside r²SCAN's own valence band, and would leave the gap if it moved with that edge to HSE06's. The depth of the level (0/−1) is nearly all the valence-band top's move to HSE06's and the size correction, so it may in truth be shallow. Only the nearest neighbours are listed, so longer bonds may be left out.", "The remaining notes are on the crystal's structure and ground state.", "The crystal's relaxation moved far from the starting structure.", "The crystal lies 20 meV per atom above another structure of this formula, one from our own calculations in space group P2_1/c too but with its atoms arranged differently."]}, "run_times": {"this_property": ["Our DFT code, r²SCAN single point (20 atoms, 20 k-points): 13 s on 4 vCPUs (AMD EPYC).", "Our DFT code, r²SCAN single point (20 atoms, 84 k-points): 14 s on 16 vCPUs (AMD EPYC).", "Our DFT code, r²SCAN single point with band energies, 2 runs (20 atoms, 20 k-points): 9 s (bands at 19 k-points) and 15 s (bands at 63 k-points) on 16 vCPUs (AMD EPYC).", "Our DFT code, HSE06 single point with band energies (20 atoms, 45 k-points, bands at 2 k-points): 3.9 min on 32 vCPUs (AMD EPYC).", "Our DFT code, r²SCAN single point with band energies (20 atoms, 48 k-points, bands at 4 k-points): 9 s on 16 vCPUs (AMD EPYC).", "Our DFT code, r²SCAN DFPT Γ-point phonons, permittivity and Born charges with their ground state (20 atoms, 48 k-points, further k-points of its own for the field's response): 2.5 min on 16 vCPUs (AMD EPYC).", "pydefect, finite-size charge corrections, 27 runs: 2 to 6 s each on 4 vCPUs (AMD EPYC), summing to 92 s.", "Its runs, timed or not, include those on the perfect crystal, and any on an element, but not those behind its hull of competing phases."]}}